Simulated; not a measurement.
{"title": "On bare hexagonal La₂O₃(0001), NbF₅ converts the oxide: one La atom leaves with F ligands, and the rest of the reagent stays", "sort": "conversion", "process": "A model of a step in thermal atomic layer etching. Materials and reagents are varied systematically, so this pair needn't be a known or workable etch.", "surface": "bare hexagonal La₂O₃(0001). The reacting atom is one of the top La atoms, chosen for its low coordination. It starts with 6 O as neighbours.", "notation": "Each energy is that of its equation's right side less the left, so it's negative where energy is released. What isn't in square brackets is a gas.", "series": [{"series": "On oxides, NbF₅ converts the oxide: a metal atom leaves with F ligands, and the rest of the reagent stays", "what_changes": "the surface", "here": "bare hexagonal La₂O₃(0001)"}, {"series": "On bare hexagonal La₂O₃(0001), a reagent converts the oxide: one La atom leaves with F ligands, and the rest of the reagent stays", "what_changes": "the reagent", "here": "NbF₅"}], "method": {"slab": "The slab was cut from the bulk crystal, with 2 layers of five planes, of which the lowest is held. Its back is bare and relaxed. For this record DFT relaxed all but the 45 held atoms of the slab's 90 (La₃₆O₅₄), in a periodic cell of 11.79 by 11.79 Å at 120° (1.20 nm²) that is 30 Å high.", "dft": "Plane-wave PAW DFT in our DFT code, with a cutoff of 570 eV (around which the plane waves fade out), a 2×2 mesh of k-points shifted from Γ by 0.5 and 0.5 of a step, Gaussian smearing of 0.02 eV and a dipole correction. Each gas is one molecule in a box, at the same cutoff. Structures were converged on r²SCAN+rVV10's own forces, to 0.03 eV/Å unless a doubt says otherwise, by our optimiser, in which a learned potential only chooses the next point. Each energy is then a single point with a search for lower electronic states, magnetic ones included. The values in HSE06-D3(BJ), rev-vdW-DF2, RPBE and ωB97M-V are such single points on r²SCAN+rVV10's structures, and not those methods' own minima or saddles. RPBE has no dispersion term, so can put a state that dispersion binds, as it does a large adsorbed molecule, far too high.", "search": "Each changed surface was searched with the potential PET-MAD-S 1.6, learned from r²SCAN without spin, with D3(BJ) added, in 528 relaxations from random starts, short hot dynamics, ligands placed anew and hops of anions. Only forms in which every ligand is whole and bonded to some metal atom or the new centre, and no other metal atom has moved by over 1.6 Å, were counted. Those counts include a deeper search, from new starts and with more moves of anions, for the surface with 1 Nb in place of its La atom, and 2 F adsorbed. Molecules' shapes and spins were searched with the learned potential OrbMol-v2. DFT relaxed the lowest one or few of each, and its own lowest is given. A lower form may exist."}, "known_errors": ["This sort of step hasn't been checked against measurements on surfaces.", "A search with twice the effort and another seed led DFT to a form of one of the changed surfaces over 0.1 eV lower in 11 of 46 repeated cases (by up to 1.33 eV). Those repeats were made without any deeper search. On halides, slabs with 1.5 to 2.1 times the atoms changed 12 cases' energies by 0.076 eV on average (2.1% of their mean size), and by at most 0.22. VASP, on the same structures and where it found the same total moments, changed 26 cases' energies by 0.035 eV on average (1.3% of their mean size), and by at most 0.18. A finer k-mesh changed 24 cases' energies by 0.007 eV on average (0.2% of their mean size), and by at most 0.08.", "With two or more ligands on the atom, one search alone can miss a far lower form. ", "Molecules and crystals passed our check of the changes between like cases, against measured or tabulated enthalpies, which include the vibrations that these energies lack. r²SCAN+rVV10's mean errors, with their shares of the enthalpies' mean size, were 0.17 eV (5%) for 19 sublimations of halides, 0.10 eV (9%) for 13 gaseous dimers and adducts, 0.31 eV (33%) for 9 gas reactions that each exchange two to four F for Cl (half of it from InF₃ alone) and 0.33 eV (35%) for 4 reactions that form gaseous acetylacetonates. In the first two groups its values mostly lie above the enthalpies. On r²SCAN+rVV10's structures the four shares were 4, 8, 50 and 52% in HSE06-D3(BJ); 11, 10, 39 and 46% in rev-vdW-DF2; 43, 42, 41 and 53% in RPBE; 4, 5, 35 and 24% in ωB97M-V.", "Energies are electronic ones, extrapolated to no smearing, with no zero-point, thermal or entropy terms and no spin–orbit coupling. They hold for this slab and coverage, and the slab's size wasn't varied for this case.", "These are differences between minima. No barrier was calculated, nor any decomposition of the ligands, and each gas is the one written molecule, though some would condense or form larger ones.", "A conversion counts from the free reagent and the bare surface, so it includes the binding of all that stays. The merely adsorbed reagent may lie far lower, so a negative value doesn't show that the oxide is etched."], "values": [{"quantity": "energy of the conversion", "definition": "[the starting surface] + NbF₅ → [the surface with 1 Nb in place of its La atom, and 2 F adsorbed] + LaF₃", "eV": {"r²SCAN+rVV10": -1.93, "HSE06-D3(BJ)": -1.95, "rev-vdW-DF2": -1.8, "RPBE": -2.02, "ωB97M-V": -1.93}, "agreement": "The 4 methods with dispersion agree on the sign, and span 0.15 eV, or 8% of r²SCAN+rVV10's value. RPBE, without dispersion, has the same sign as r²SCAN+rVV10."}], "states": {"about": "All of these are r²SCAN+rVV10's, unless a key names another method. An atom's number is its place in the cell, and a bonded neighbour is any atom within about 1.3 times the sum of the covalent radii. A slab's gap and edges are those of the whole thin slab at its k-points, surface states and underside included, so they aren't the material's own. Those points omit Γ, so they can overstate even the slab's gap, and serve only to compare states. Where a molecule has no bound empty level, its LUMO is a state of its box. The dipole is the whole cell's, and is positive where its positive end is on top. Numbers differ from state to state. Positions are those of the reacting atom, its ligands and their bonded neighbours, or of the atoms around a vacancy, with the vacuum along +z.", "each": [{"state": "the starting surface", "formula": "La₃₆O₅₄", "bonded_neighbours_Å": {"La78": "O87 2.35, O90 2.35, O86 2.35, O69 2.72, O70 2.72, O72 2.72"}, "bonds_that_tie_it_to_the_surface_Å": {"La78": [2.35, 2.35, 2.35, 2.72, 2.72, 2.72]}, "bader_charges_e": {"La78": 2.09}, "gap_eV": {"r²SCAN+rVV10": 4.45, "HSE06-D3(BJ)": 5.39}, "band_edges_from_the_vacuum_eV": {"r²SCAN+rVV10": {"highest_filled": -5.74, "lowest_empty": -1.29}, "HSE06-D3(BJ)": {"highest_filled": -6.37, "lowest_empty": -0.98}}, "dipole_e_Å": 0.01, "positions_Å": "O69 0.00 6.80 14.16; O70 1.96 10.20 14.16; O72 3.92 6.80 14.16; La78 1.96 7.94 15.67; O86 1.96 5.67 16.27; O87 0.00 9.07 16.27; O90 3.92 9.07 16.27"}, {"state": "NbF₅", "formula": "NbF₅", "bonded_neighbours_Å": {"Nb1": "F4 1.84, F6 1.84, F5 1.84, F3 1.87, F2 1.87"}, "bader_charges_e": {"Nb1": 3.08, "F6": -0.6}}, {"state": "the surface with 1 Nb in place of its La atom, and 2 F adsorbed", "formula": "La₃₅NbO₅₄F₂", "other_starts_relaxed_by_dft_lie_higher_by_eV": [0.0, 0.19, 0.19], "bonded_neighbours_Å": {"Nb90": "O89 1.85, O85 1.85, O72 1.91, O86 1.92, La60 3.91"}, "bonds_that_tie_it_to_the_surface_Å": {"Nb90": [1.85, 1.85, 1.91, 1.92]}, "ligands'_bonds_to_metal_atoms_Å": ["F: F91–La73 2.52, F91–La74 2.48, F91–La77 2.59", "F: F92–La73 2.52, F92–La78 2.48, F92–La80 2.59"], "bader_charges_e": {"Nb90": 2.68, "F91": -0.82, "F92": -0.82, "sum over the ligands": -1.64}, "gap_eV": {"r²SCAN+rVV10": 3.77, "HSE06-D3(BJ)": 4.77}, "band_edges_from_the_vacuum_eV": {"r²SCAN+rVV10": {"highest_filled": -5.68, "lowest_empty": -1.91}, "HSE06-D3(BJ)": {"highest_filled": -6.28, "lowest_empty": -1.52}}, "dipole_e_Å": 0.04, "positions_Å": "La60 -0.02 9.08 12.69; O72 3.22 7.21 14.29; La73 7.80 11.37 16.01; La74 0.03 4.62 15.74; La77 3.77 4.39 15.95; La78 3.87 11.27 15.74; La80 5.94 8.14 15.95; O85 1.94 6.20 16.55; O86 0.46 8.80 15.83; O89 3.45 8.82 16.55; Nb90 2.12 7.84 15.72; F91 1.69 3.41 17.14; F92 5.74 10.43 17.14"}, {"state": "LaF₃", "formula": "LaF₃", "bonded_neighbours_Å": {"La1": "F2 2.10, F3 2.10, F4 2.10"}, "bader_charges_e": {"La1": 2.24, "F2": -0.75, "F3": -0.75, "F4": -0.75}, "homo_lumo_gap_eV": {"r²SCAN+rVV10": 6.68, "HSE06-D3(BJ)": 7.44}, "positions_Å": "La1 7.54 7.91 7.93; F2 6.81 6.42 6.63; F3 8.09 9.68 6.93; F4 8.99 7.22 9.28"}]}, "run_times": ["r²SCAN+rVV10 relaxation in our DFT code, with the learned potential PET-MAD choosing the steps, 5 runs (90 to 92 atoms): 78 to 235 s each on 16 vCPUs (AMD EPYC, Intel Xeon).", "r²SCAN+rVV10 single point in our DFT code, with a search for lower electronic states, 5 runs (90 to 92 atoms): 175 to 649 s each on 16 vCPUs (AMD EPYC, Intel Xeon).", "search for low forms with the learned potential PET-MAD and D3(BJ), 4 runs (92 atoms): 1,879 to 3,362 s each on 16 vCPUs (AMD EPYC).", "search for low forms with the learned potential PET-MAD and D3(BJ) (90 atoms): 1,950 s on 32 vCPUs (AMD EPYC).", "rev-vdW-DF2 single point in our DFT code, with a search for lower electronic states, 2 runs (90 to 92 atoms): 117 to 191 s each on 16 vCPUs (AMD EPYC).", "RPBE single point in our DFT code, with a search for lower electronic states, 2 runs (90 to 92 atoms): 113 to 131 s each on 16 vCPUs (AMD EPYC).", "HSE06-D3(BJ) single point in our DFT code, with a search for lower electronic states (90 atoms): 36 s on one H200.", "ωB97M-V single point in our DFT code, with a search for lower electronic states (90 atoms): 90 s on one H200.", "search for a molecule's low forms with the learned potential OrbMol-v2, 2 runs (4 to 6 atoms): 16 to 17 s each on 8 vCPUs (AMD EPYC).", "r²SCAN+rVV10 relaxation of a molecule in our DFT code, with the learned potential OrbMol-v2 choosing the steps, 2 runs (4 to 6 atoms): 16 to 30 s each on 16 vCPUs (AMD EPYC).", "r²SCAN+rVV10 single point of a molecule in our DFT code, with a search for lower electronic states, 2 runs (4 to 6 atoms): 30 to 39 s each on 8 vCPUs (AMD EPYC).", "rev-vdW-DF2 single point of a molecule in our DFT code, with a search for lower electronic states, 2 runs (4 to 6 atoms): 20 to 22 s each on 8 vCPUs (AMD EPYC).", "RPBE single point of a molecule in our DFT code, with a search for lower electronic states, 2 runs (4 to 6 atoms): 11 to 13 s each on 8 vCPUs (AMD EPYC).", "HSE06-D3(BJ) single point of a molecule in our DFT code, with a search for lower electronic states (6 atoms): 12 s on one H200.", "ωB97M-V single point of a molecule in our DFT code, with a search for lower electronic states (6 atoms): 12 s on one H200.", "a run of our DFT code that needed more memory, 2 runs (92 atoms): 806 to 1,470 s each on 16 vCPUs (AMD EPYC, Intel Xeon).", "HSE06-D3(BJ) single point in our DFT code, with a search for lower electronic states (92 atoms): 34 s on one H100.", "ωB97M-V single point in our DFT code, with a search for lower electronic states (92 atoms): 98 s on one H100.", "HSE06-D3(BJ) single point of a molecule in our DFT code, with a search for lower electronic states (4 atoms): 27 s on 8 vCPUs (AMD EPYC).", "ωB97M-V single point of a molecule in our DFT code, with a search for lower electronic states (4 atoms): 84 s on 8 vCPUs (AMD EPYC)."]}